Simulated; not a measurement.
{"material": "WGe₂ on diamond(001)", "family": "contacts to diamond", "design": {"semiconductor": "diamond", "face": "(001)", "contact": "WGe2", "termination": null}, "name": "WGe₂ on diamond(001)", "semiconductor": "diamond", "semiconductor_face": "(001)", "contact": "WGe2", "contact_structure": "MoSi₂ type", "contact_space_group": "I4/mmm", "spin": "none, so any magnetic order is left out", "terminating_element": null, "segregated_element": null, "method": "Periodic cells of alternating semiconductor and contact, each with two interfaces and its own orientation of the contact, which takes the strain. The learned potential PET-MAD chose each cell's endings and arrangement. Our DFT code then relaxed all but the semiconductor's middle in r²SCAN (PAW, 480 eV). A barrier joins r²SCAN's Fermi level to the bulk's HSE06 band edges through the electrostatic potential in that middle, with spin–orbit coupling in the valence edge. It and the interface energy are means of the cell's two interfaces. The interface energy is against the bulk semiconductor and the strained contact, whose strain energy is the learned potential's, at the chemical potentials given, which are in the middle of any range that is left free, and against the pure element for any added atoms. That with no reservoir has each cell at the potentials that favour it least, of those that the two crystals allow. A relaxation has settled once its forces are under 0.12 eV/Å and the next step promises under 0.03 eV, or once they are under 0.35 eV/Å and two steps have gained under 0.03 eV.", "check_against_measurements": {"summary": "This method failed its comparison with measurements on such contacts. Against published hole barriers of 38 contacts on bare or terminated diamond, it was 0.62 eV off (root mean square), and 0.31 eV too high on average. The difference between two contacts or terminations was 0.66 eV off, which ties with the 0.67 eV of predicting none. Compounds and interface energies are unchecked. That comparison came before terminated faces were made to keep their order, and a rerun of most of those cases was no better. The calculated gap is 5.30 eV, against a measured 5.47 (as quoted by Baumann and Nemanich, Journal of Applied Physics 83, 2072, 1998). So these values are this method's, and aren't known to be a real contact's.", "properties": {}}, "notes": ["every interface is clean and at 0 K; the search lets the outer 3 to 4 Å of each crystal mix, which for a reactive metal can take up most or all of the contact, as that may be only 11 Å thick", "the search is short and can miss the lowest arrangement, and the barriers have no image lowering or band bending", "the k-mesh is shifted to leave out the zone's centre, so states at a band's very edge aren't sampled; a negative barrier means that the Fermi level lies in the band, and its size is rough", "VASP supplied the band edges' small steps from the k-mesh to the true extrema, and the spin–orbit shift"], "electron_barrier_eV": 4.15, "hole_barrier_eV": 1.14, "hse06_band_gap_eV": 5.3, "interface_energy_J_per_m2": 4.49, "interface_energy_with_no_reservoir_J_per_m2": 4.49, "values_are": "means over the cells", "cells_without_a_result": 0, "barrier_standard_error_eV": 0.1, "barrier_standard_error_is": "from the 0.14 eV by which such a contact's cells usually scatter", "chemical_potentials_against_the_elements_eV": {"C": 0.0, "W": 0.13, "Ge": 0.13}, "cells": [{"contact_face": "(001)", "contact_strains_percent": [-4.2, -4.2], "area_angstrom2": 50.7, "formula": "C168Ge36W15", "electron_barrier_eV": 4.13, "hole_barrier_eV": 1.17, "interface_energy_J_per_m2": 4.07, "k_mesh": [4, 4, 1], "largest_force_eV_per_angstrom": 0.307, "relaxation_settled": true, "thickest_mixed_layer_angstrom": 0.0, "contact_atoms": 51, "contact_atoms_over_3.6_angstrom_from_the_semiconductors": 40, "structure_from_the_learned_potential": {"lattice_angstrom": [[5.035, 5.035, 0.0], [-5.035, 5.035, 0.0], [4.472, 0.32, 35.134]], "species": ["Ge", "Ge", "Ge", "Ge", "Ge", "W", "W", "W", "W", "W", "Ge", "Ge", "Ge", "Ge", "Ge", "Ge", "C", "C", "C", "C", "C", "C", "C", "C", "C", "C", "C", "C", "C", "C", "C", "C", "C", "C", "C", "C", "C", "C", "C", "C", "C", "C", "C", "C", "C", "C", "C", "C", "C", "C", "C", "C", "C", "C", "C", "C", "C", "C", "C", "C", "C", "C", "C", "C", "C", "C", "C", "C", "C", "C", "C", "C", "C", "C", "C", "C", "C", "C", "C", "C", "C", "C", "C", "C", "C", "C", "C", "C", "C", "C", "C", "C", "C", "C", "C", "C", "C", "C", "C", "C", "C", "C", "C", "C", "C", "C", "C", "C", "C", "C", "C", "C", "C", "C", "C", "C", "C", "C", "C", "C", "C", "C", "C", "C", "C", "C", "C", "C", "C", "C", "C", "C", "C", "C", "C", "C", "C", "C", "C", "C", "C", "C", "C", "C", "C", "C", "C", "C", "C", "C", "C", "C", "C", "C", "C", "C", "C", "C", "C", "C", "C", "C", "C", "C", "C", "C", "C", "C", "C", "C", "C", "C", "C", "C", "C", "C", "C", "C", "C", "C", "C", "C", "C", "C", "Ge", "Ge", "Ge", "Ge", "Ge", "Ge", "Ge", "Ge", "Ge", "Ge", "W", "W", "W", "W", "W", "Ge", "Ge", "Ge", "Ge", "Ge", "Ge", "Ge", "Ge", "Ge", "Ge", "W", "W", "W", "W", "W", "Ge", "Ge", "Ge", "Ge", "Ge"], "cartesian_positions_angstrom": [[2.59, 7.238, -14.703], [-0.438, 8.232, -14.7], [0.575, 1.192, -14.684], [1.569, 4.197, -14.607], [-1.436, 5.218, -14.538], [0.609, 6.282, -13.429], [-0.474, 3.16, -13.417], [-2.464, 7.232, -13.395], [3.624, 5.194, -13.387], [-3.48, 4.22, -13.358], [2.567, 7.01, -11.869], [-0.24, 8.237, -11.849], [0.322, 1.311, -11.798], [2.279, 3.963, -11.607], [-0.032, 5.04, -11.183], [-2.416, 5.042, -11.167], [2.525, 6.877, -9.808], [-0.018, 8.249, -9.796], [0.043, 1.776, -9.778], [2.493, 3.27, -9.728], [-2.514, 6.641, -9.674], [-2.513, 3.458, -9.66], [0.007, 3.427, -9.662], [-0.012, 6.628, -9.658], [-1.246, 1.395, -9.005], [-1.262, 8.672, -8.966], [1.273, 6.396, -8.928], [1.24, 8.73, -8.92], [1.257, 1.358, -8.895], [1.267, 3.677, -8.878], [-1.257, 3.719, -8.848], [-1.263, 6.354, -8.844], [3.766, 5.032, -8.165], [1.302, 5.037, -8.094], [-3.824, 5.04, -8.089], [-1.251, 5.036, -8.034], [-1.248, 2.518, -7.923], [1.255, 7.558, -7.924], [-1.26, 7.548, -7.906], [1.256, 2.513, -7.895], [2.532, 5.038, -7.178], [5.007, 5.038, -7.185], [-2.53, 5.031, -7.159], [0.022, 5.042, -7.151], [-2.516, 2.521, -7.072], [-0.001, 2.514, -7.058], [-0.0, 7.553, -7.061], [2.518, 2.511, -7.052], [2.523, 6.285, -6.233], [2.524, 3.788, -6.227], [-2.522, 3.793, -6.222], [-0.005, 8.828, -6.23], [0.003, 3.79, -6.22], [-0.008, 1.244, -6.229], [-2.522, 6.274, -6.216], [0.003, 6.282, -6.217], [1.262, 6.28, -5.339], [-1.26, 3.79, -5.332], [-3.78, 3.79, -5.337], [3.776, 3.79, -5.338], [3.775, 6.281, -5.337], [1.261, 3.79, -5.333], [-3.78, 6.278, -5.334], [-1.259, 6.278, -5.33], [1.258, 7.552, -4.456], [-1.258, 2.516, -4.453], [-1.259, 7.554, -4.454], [1.259, 2.516, -4.451], [-3.777, 5.034, -4.442], [1.26, 5.037, -4.444], [3.776, 5.035, -4.443], [-1.26, 5.033, -4.441], [0.0, 0.0, -3.561], [0.0, 2.518, -3.561], [-2.518, 2.518, -3.561], [-2.518, 5.036, -3.561], [2.518, 2.518, -3.561], [2.518, 5.036, -3.561], [0.0, 5.036, -3.561], [0.0, 7.553, -3.561], [0.0, 1.259, -2.67], [0.0, 3.777, -2.67], [-2.518, 3.777, -2.67], [-2.518, 6.294, -2.67], [2.518, 3.777, -2.67], [2.518, 6.294, -2.67], [0.0, 6.294, -2.67], [0.0, 8.812, -2.67], [-3.777, 3.777, -1.78], [1.259, 1.259, -1.78], [-1.259, 1.259, -1.78], [-1.259, 3.777, -1.78], [-1.259, 6.294, -1.78], [3.777, 3.777, -1.78], [1.259, 3.777, -1.78], [1.259, 6.294, -1.78], [-3.777, 5.036, -0.89], [1.259, 2.518, -0.89], [-1.259, 2.518, -0.89], [-1.259, 5.036, -0.89], [-1.259, 7.553, -0.89], [3.777, 5.036, -0.89], [1.259, 5.036, -0.89], [1.259, 7.553, -0.89], [-2.518, 2.518, 0.0], [-2.518, 5.036, 0.0], [0.0, 0.0, 0.0], [0.0, 2.518, 0.0], [0.0, 5.036, 0.0], [0.0, 7.553, 0.0], [2.518, 2.518, 0.0], [2.518, 5.036, 0.0], [-2.518, 3.777, 0.89], [-2.518, 6.294, 0.89], [0.0, 1.259, 0.89], [0.0, 3.777, 0.89], [0.0, 6.294, 0.89], [0.0, 8.812, 0.89], [2.518, 3.777, 0.89], [2.518, 6.294, 0.89], [-1.259, 1.259, 1.78], [-1.259, 3.777, 1.78], [-3.777, 3.777, 1.78], [1.259, 1.259, 1.78], [1.259, 3.777, 1.78], [1.259, 6.294, 1.78], [-1.259, 6.294, 1.78], [3.777, 3.777, 1.78], [-1.259, 2.518, 2.67], [-1.259, 5.036, 2.67], [-3.777, 5.036, 2.67], [1.259, 2.518, 2.67], [1.259, 5.036, 2.67], [1.259, 7.553, 2.67], [-1.259, 7.553, 2.67], [3.777, 5.036, 2.67], [0.0, 0.0, 3.561], [0.0, 2.518, 3.561], [-2.518, 2.518, 3.561], [-2.518, 5.036, 3.561], [2.518, 2.518, 3.561], [2.518, 5.036, 3.561], [0.0, 5.036, 3.561], [0.0, 7.553, 3.561], [-0.01, 3.786, 4.444], [-0.008, 1.25, 4.448], [2.525, 6.29, 4.451], [-2.512, 3.781, 4.451], [2.529, 3.774, 4.448], [-2.505, 6.296, 4.449], [-0.009, 8.808, 4.458], [-0.006, 6.296, 4.457], [1.256, 3.779, 5.28], [-3.775, 6.292, 5.282], [-3.772, 3.776, 5.302], [1.264, 6.293, 5.305], [3.772, 6.288, 5.382], [-1.264, 3.783, 5.379], [-1.259, 8.806, 5.402], [-1.255, 6.292, 5.403], [1.233, 2.52, 6.106], [-3.767, 5.042, 6.146], [1.263, 5.025, 6.156], [1.265, 7.556, 6.165], [-1.266, 2.52, 6.283], [3.78, 5.008, 6.324], [-1.256, 5.059, 6.336], [-1.27, 7.549, 6.338], [0.05, 2.516, 7.078], [2.355, 2.517, 7.104], [2.456, 7.552, 7.118], [-4.93, 5.019, 7.125], [0.103, 5.049, 7.143], [2.431, 5.002, 7.168], [-2.604, 5.065, 7.174], [0.125, 7.56, 7.192], [0.343, 1.265, 7.889], [0.343, 3.761, 7.92], [2.18, 6.278, 7.952], [-2.854, 3.786, 7.952], [1.99, 3.723, 7.972], [-3.08, 6.342, 7.963], [0.518, 8.826, 8.002], [0.515, 6.295, 8.001], [3.718, 6.256, 9.391], [-1.202, 3.765, 9.408], [-2.495, 7.538, 9.601], [-0.408, 6.23, 9.762], [-0.279, 8.999, 9.834], [-4.056, 4.485, 11.991], [3.049, 5.6, 12.016], [2.014, 2.512, 12.052], [-0.993, 3.548, 12.059], [0.071, 6.528, 12.111], [0.018, 1.501, 13.513], [-2.005, 5.542, 13.525], [1.03, 4.52, 13.536], [2.021, 7.562, 13.532], [-1.005, 8.551, 13.546], [-4.018, 4.531, 14.81], [0.007, 6.54, 14.839], [-0.989, 3.519, 14.814], [3.032, 5.54, 14.814], [2.021, 2.507, 14.834], [0.008, 1.505, 16.275], [-0.996, 8.562, 16.277], [-2.005, 5.53, 16.274], [2.027, 7.553, 16.278], [1.019, 4.531, 16.276], [-0.996, 3.523, 17.639], [3.03, 5.54, 17.644], [2.023, 2.516, 17.634], [-4.019, 4.528, 17.646], [0.008, 6.546, 17.644], [0.005, 1.493, 19.009], [-0.998, 8.574, 19.014], [-2.014, 5.532, 19.004], [2.027, 7.545, 19.016], [1.029, 4.538, 19.006]]}, "structure_relaxed_in_r2scan": {"lattice_angstrom": [[5.035, 5.035, 0.0], [-5.035, 5.035, 0.0], [4.757, 0.089, 35.201]], "species": ["Ge", "Ge", "Ge", "Ge", "Ge", "W", "W", "W", "W", "W", "Ge", "Ge", "Ge", "Ge", "Ge", "Ge", "C", "C", "C", "C", "C", "C", "C", "C", "C", "C", "C", "C", "C", "C", "C", "C", "C", "C", "C", "C", "C", "C", "C", "C", "C", "C", "C", "C", "C", "C", "C", "C", "C", "C", "C", "C", "C", "C", "C", "C", "C", "C", "C", "C", "C", "C", "C", "C", "C", "C", "C", "C", "C", "C", "C", "C", "C", "C", "C", "C", "C", "C", "C", "C", "C", "C", "C", "C", "C", "C", "C", "C", "C", "C", "C", "C", "C", "C", "C", "C", "C", "C", "C", "C", "C", "C", "C", "C", "C", "C", "C", "C", "C", "C", "C", "C", "C", "C", "C", "C", "C", "C", "C", "C", "C", "C", "C", "C", "C", "C", "C", "C", "C", "C", "C", "C", "C", "C", "C", "C", "C", "C", "C", "C", "C", "C", "C", "C", "C", "C", "C", "C", "C", "C", "C", "C", "C", "C", "C", "C", "C", "C", "C", "C", "C", "C", "C", "C", "C", "C", "C", "C", "C", "C", "C", "C", "C", "C", "C", "C", "C", "C", "C", "C", "C", "C", "C", "C", "Ge", "Ge", "Ge", "Ge", "Ge", "Ge", "Ge", "Ge", "Ge", "Ge", "W", "W", "W", "W", "W", "Ge", "Ge", "Ge", "Ge", "Ge", "Ge", "Ge", "Ge", "Ge", "Ge", "W", "W", "W", "W", "W", "Ge", "Ge", "Ge", "Ge", "Ge"], "cartesian_positions_angstrom": [[2.405, 7.68, -14.709], [-0.612, 8.629, -14.799], [0.3, 1.658, -14.869], [1.353, 4.607, -14.687], [-1.587, 5.649, -14.733], [0.417, 6.708, -13.506], [-0.661, 3.629, -13.47], [-2.743, 7.543, -13.542], [3.488, 5.545, -13.507], [-3.669, 4.813, -13.477], [2.158, 6.402, -11.628], [-0.082, 8.562, -11.8], [0.187, 1.651, -11.912], [2.465, 3.942, -11.574], [0.008, 5.051, -11.181], [-2.485, 4.886, -11.229], [2.491, 6.841, -9.765], [-0.006, 8.289, -9.78], [0.02, 1.813, -9.84], [2.523, 3.282, -9.737], [-2.503, 6.619, -9.703], [-2.519, 3.455, -9.697], [0.019, 3.459, -9.686], [-0.012, 6.615, -9.664], [-1.255, 1.39, -9.018], [-1.254, 8.681, -8.958], [1.266, 6.395, -8.89], [1.24, 8.727, -8.914], [1.247, 1.355, -8.947], [1.279, 3.694, -8.896], [-1.251, 3.731, -8.874], [-1.264, 6.348, -8.863], [3.781, 5.037, -8.163], [1.291, 5.041, -8.088], [-3.813, 5.044, -8.116], [-1.262, 5.038, -8.056], [-1.255, 2.526, -7.948], [1.254, 7.561, -7.919], [-1.261, 7.544, -7.917], [1.259, 2.516, -7.929], [2.534, 5.042, -7.19], [5.022, 5.045, -7.2], [-2.53, 5.038, -7.168], [0.007, 5.039, -7.164], [-2.518, 2.521, -7.08], [-0.0, 2.516, -7.079], [-0.0, 7.558, -7.068], [2.517, 2.518, -7.068], [2.525, 6.284, -6.239], [2.52, 3.795, -6.234], [-2.521, 3.792, -6.232], [-0.007, 8.833, -6.238], [0.003, 3.795, -6.233], [-0.003, 1.244, -6.241], [-2.524, 6.281, -6.228], [0.001, 6.283, -6.228], [1.26, 6.278, -5.344], [-1.257, 3.788, -5.342], [-3.781, 3.785, -5.342], [3.776, 3.792, -5.344], [3.78, 6.285, -5.349], [1.258, 3.787, -5.344], [-3.779, 6.276, -5.346], [-1.261, 6.286, -5.338], [1.259, 7.548, -4.453], [-1.26, 2.516, -4.455], [-1.259, 7.558, -4.452], [1.26, 2.513, -4.459], [-3.778, 5.034, -4.449], [1.26, 5.031, -4.448], [3.777, 5.04, -4.45], [-1.258, 5.036, -4.449], [0.0, 0.0, -3.561], [0.0, 2.518, -3.561], [-2.518, 2.518, -3.561], [-2.518, 5.036, -3.561], [2.518, 2.518, -3.561], [2.518, 5.036, -3.561], [0.0, 5.036, -3.561], [0.0, 7.553, -3.561], [0.0, 1.259, -2.67], [0.0, 3.777, -2.67], [-2.518, 3.777, -2.67], [-2.518, 6.294, -2.67], [2.518, 3.777, -2.67], [2.518, 6.294, -2.67], [0.0, 6.294, -2.67], [0.0, 8.812, -2.67], [-3.777, 3.777, -1.78], [1.259, 1.259, -1.78], [-1.259, 1.259, -1.78], [-1.259, 3.777, -1.78], [-1.259, 6.294, -1.78], [3.777, 3.777, -1.78], [1.259, 3.777, -1.78], [1.259, 6.294, -1.78], [-3.777, 5.036, -0.89], [1.259, 2.518, -0.89], [-1.259, 2.518, -0.89], [-1.259, 5.036, -0.89], [-1.259, 7.553, -0.89], [3.777, 5.036, -0.89], [1.259, 5.036, -0.89], [1.259, 7.553, -0.89], [-2.518, 2.518, 0.0], [-2.518, 5.036, 0.0], [0.0, 0.0, 0.0], [0.0, 2.518, 0.0], [0.0, 5.036, 0.0], [0.0, 7.553, 0.0], [2.518, 2.518, 0.0], [2.518, 5.036, 0.0], [-2.518, 3.777, 0.89], [-2.518, 6.294, 0.89], [0.0, 1.259, 0.89], [0.0, 3.777, 0.89], [0.0, 6.294, 0.89], [0.0, 8.812, 0.89], [2.518, 3.777, 0.89], [2.518, 6.294, 0.89], [-1.259, 1.259, 1.78], [-1.259, 3.777, 1.78], [-3.777, 3.777, 1.78], [1.259, 1.259, 1.78], [1.259, 3.777, 1.78], [1.259, 6.294, 1.78], [-1.259, 6.294, 1.78], [3.777, 3.777, 1.78], [-1.259, 2.518, 2.67], [-1.259, 5.036, 2.67], [-3.777, 5.036, 2.67], [1.259, 2.518, 2.67], [1.259, 5.036, 2.67], [1.259, 7.553, 2.67], [-1.259, 7.553, 2.67], [3.777, 5.036, 2.67], [0.0, 0.0, 3.561], [0.0, 2.518, 3.561], [-2.518, 2.518, 3.561], [-2.518, 5.036, 3.561], [2.518, 2.518, 3.561], [2.518, 5.036, 3.561], [0.0, 5.036, 3.561], [0.0, 7.553, 3.561], [-0.016, 3.783, 4.444], [-0.01, 1.25, 4.445], [2.526, 6.289, 4.452], [-2.508, 3.78, 4.452], [2.526, 3.772, 4.45], [-2.502, 6.296, 4.45], [-0.009, 8.809, 4.457], [-0.005, 6.296, 4.458], [1.249, 3.782, 5.283], [-3.776, 6.288, 5.283], [-3.771, 3.772, 5.305], [1.265, 6.287, 5.308], [3.774, 6.276, 5.386], [-1.264, 3.787, 5.392], [-1.258, 8.796, 5.404], [-1.253, 6.299, 5.407], [1.233, 2.517, 6.11], [-3.768, 5.036, 6.154], [1.266, 5.024, 6.161], [1.27, 7.549, 6.163], [-1.267, 2.511, 6.284], [3.78, 4.995, 6.33], [-1.251, 5.063, 6.337], [-1.264, 7.547, 6.347], [0.044, 2.511, 7.084], [2.362, 2.51, 7.1], [2.461, 7.545, 7.12], [-4.937, 5.018, 7.133], [0.101, 5.034, 7.136], [2.436, 5.0, 7.166], [-2.598, 5.055, 7.172], [0.132, 7.55, 7.193], [0.347, 1.26, 7.9], [0.345, 3.755, 7.923], [2.178, 6.272, 7.962], [-2.844, 3.78, 7.963], [2.011, 3.719, 7.981], [-3.071, 6.335, 7.978], [0.512, 8.819, 8.004], [0.506, 6.277, 7.995], [3.703, 6.279, 9.418], [-1.193, 3.762, 9.407], [-2.489, 7.546, 9.564], [-0.434, 6.218, 9.738], [-0.242, 9.006, 9.878], [-3.918, 4.685, 11.9], [3.144, 5.783, 11.91], [2.061, 2.588, 11.948], [-0.947, 3.743, 11.956], [0.184, 6.774, 11.999], [0.094, 1.663, 13.425], [-1.87, 5.755, 13.487], [1.149, 4.683, 13.234], [2.105, 7.786, 13.44], [-0.96, 8.747, 13.454], [-3.932, 4.731, 14.733], [0.112, 6.743, 14.746], [-0.871, 3.712, 14.705], [3.087, 5.728, 14.716], [2.087, 2.713, 14.743], [0.089, 1.704, 16.215], [-0.906, 8.745, 16.204], [-1.919, 5.719, 16.213], [2.124, 7.753, 16.214], [1.102, 4.723, 16.231], [-0.911, 3.717, 17.588], [3.123, 5.737, 17.552], [2.11, 2.714, 17.565], [-3.944, 4.725, 17.565], [0.105, 6.725, 17.545], [0.113, 1.687, 18.95], [-0.917, 8.772, 18.939], [-1.948, 5.728, 18.935], [2.113, 7.756, 18.932], [1.116, 4.726, 18.936]]}}, {"contact_face": "(001)", "contact_strains_percent": [1.7, 1.7], "area_angstrom2": 57.1, "formula": "C180Ge30W20", "electron_barrier_eV": 4.18, "hole_barrier_eV": 1.12, "interface_energy_J_per_m2": 4.92, "rough_electron_barriers_at_the_semiconductors_upper_and_lower_faces_from_the_field_in_its_middle_eV": [4.12, 4.24], "k_mesh": [4, 4, 1], "largest_force_eV_per_angstrom": 0.212, "relaxation_settled": true, "thickest_mixed_layer_angstrom": 0.0, "contact_atoms": 50, "contact_atoms_over_3.6_angstrom_from_the_semiconductors": 30, "structure_from_the_learned_potential": {"lattice_angstrom": [[7.553, 0.0, 0.0], [0.0, 7.553, 0.0], [-0.097, -3.085, 32.227]], "species": ["Ge", "Ge", "Ge", "Ge", "Ge", "Ge", "Ge", "Ge", "Ge", "Ge", "W", "W", "W", "W", "W", "C", "C", "C", "C", "C", "C", "C", "C", "C", "C", "C", "C", "C", "C", "C", "C", "C", "C", "C", "C", "C", "C", "C", "C", "C", "C", "C", "C", "C", "C", "C", "C", "C", "C", "C", "C", "C", "C", "C", "C", "C", "C", "C", "C", "C", "C", "C", "C", "C", "C", "C", "C", "C", "C", "C", "C", "C", "C", "C", "C", "C", "C", "C", "C", "C", "C", "C", "C", "C", "C", "C", "C", "C", "C", "C", "C", "C", "C", "C", "C", "C", "C", "C", "C", "C", "C", "C", "C", "C", "C", "C", "C", "C", "C", "C", "C", "C", "C", "C", "C", "C", "C", "C", "C", "C", "C", "C", "C", "C", "C", "C", "C", "C", "C", "C", "C", "C", "C", "C", "C", "C", "C", "C", "C", "C", "C", "C", "C", "C", "C", "C", "C", "C", "C", "C", "C", "C", "C", "C", "C", "C", "C", "C", "C", "C", "C", "C", "C", "C", "C", "C", "C", "C", "C", "C", "C", "C", "C", "C", "C", "C", "C", "C", "C", "C", "C", "C", "C", "C", "C", "C", "C", "C", "C", "C", "C", "C", "C", "C", "C", "W", "W", "W", "W", "W", "Ge", "Ge", "Ge", "Ge", "Ge", "Ge", "Ge", "Ge", "Ge", "Ge", "W", "W", "W", "W", "W", "Ge", "Ge", "Ge", "Ge", "Ge", "Ge", "Ge", "Ge", "Ge", "Ge", "W", "W", "W", "W", "W"], "cartesian_positions_angstrom": [[6.47, 1.455, -12.365], [3.389, 7.502, -12.325], [1.902, 3.052, -12.32], [0.399, 5.964, -12.286], [4.96, 4.496, -12.257], [4.377, 2.234, -11.043], [1.053, 0.752, -10.957], [5.42, 6.62, -10.735], [7.324, 3.708, -10.705], [2.678, 5.325, -10.67], [6.374, 1.266, -9.717], [2.138, 2.823, -9.702], [3.298, 0.401, -9.705], [0.272, 6.19, -9.665], [4.994, 4.206, -9.454], [3.718, 2.496, -8.135], [6.214, 2.536, -8.096], [1.216, 2.576, -8.005], [6.364, 7.197, -7.953], [6.347, 5.47, -7.944], [3.829, 5.455, -7.917], [3.821, 7.054, -7.906], [1.263, 7.059, -7.879], [1.245, 5.502, -7.858], [7.508, 2.569, -7.233], [4.993, 2.492, -7.234], [2.494, 2.52, -7.184], [2.534, 5.113, -7.134], [5.062, 7.446, -7.118], [2.542, 7.436, -7.116], [5.059, 5.127, -7.098], [0.018, 7.481, -7.074], [7.558, 5.133, -7.065], [2.521, 3.801, -6.284], [5.031, 1.221, -6.296], [2.511, 1.222, -6.288], [5.024, 3.789, -6.286], [7.542, 1.25, -6.28], [7.535, 3.813, -6.265], [2.538, 6.28, -6.122], [5.066, 6.303, -6.117], [7.549, 6.306, -6.093], [6.28, 3.778, -5.37], [6.287, 1.259, -5.374], [3.778, 1.246, -5.385], [3.778, 3.782, -5.374], [1.257, 3.794, -5.378], [1.253, 1.258, -5.373], [3.791, 6.291, -5.276], [1.268, 6.289, -5.278], [6.3, 6.293, -5.261], [3.776, 2.514, -4.476], [1.26, 2.527, -4.477], [6.292, 2.52, -4.469], [1.259, 0.003, -4.439], [3.777, 7.563, -4.44], [3.78, 5.025, -4.437], [1.261, 5.029, -4.434], [6.293, 0.009, -4.433], [6.291, 5.024, -4.43], [0.0, 0.0, -3.561], [0.0, 2.518, -3.561], [0.0, 5.036, -3.561], [2.518, 0.0, -3.561], [2.518, 2.518, -3.561], [2.518, 5.036, -3.561], [5.036, 0.0, -3.561], [5.036, 2.518, -3.561], [5.036, 5.036, -3.561], [0.0, 1.259, -2.67], [0.0, 3.777, -2.67], [0.0, 6.294, -2.67], [2.518, 1.259, -2.67], [2.518, 3.777, -2.67], [2.518, 6.294, -2.67], [5.036, 1.259, -2.67], [5.036, 3.777, -2.67], [5.036, 6.294, -2.67], [1.259, 6.294, -1.78], [1.259, 1.259, -1.78], [1.259, 3.777, -1.78], [3.777, 6.294, -1.78], [3.777, 1.259, -1.78], [3.777, 3.777, -1.78], [6.294, 6.294, -1.78], [6.294, 1.259, -1.78], [6.294, 3.777, -1.78], [1.259, 7.553, -0.89], [1.259, 2.518, -0.89], [1.259, 5.036, -0.89], [3.777, 7.553, -0.89], [3.777, 2.518, -0.89], [3.777, 5.036, -0.89], [6.294, 7.553, -0.89], [6.294, 2.518, -0.89], [6.294, 5.036, -0.89], [2.518, 5.036, 0.0], [2.518, 0.0, 0.0], [2.518, 2.518, 0.0], [5.036, 5.036, 0.0], [5.036, 0.0, 0.0], [5.036, 2.518, 0.0], [7.553, 5.036, 0.0], [7.553, 0.0, 0.0], [7.553, 2.518, 0.0], [2.518, 6.294, 0.89], [2.518, 1.259, 0.89], [2.518, 3.777, 0.89], [5.036, 6.294, 0.89], [5.036, 1.259, 0.89], [5.036, 3.777, 0.89], [7.553, 6.294, 0.89], [7.553, 1.259, 0.89], [7.553, 3.777, 0.89], [3.777, 3.777, 1.78], [3.777, 6.294, 1.78], [3.777, 1.259, 1.78], [6.294, 3.777, 1.78], [6.294, 6.294, 1.78], [6.294, 1.259, 1.78], [1.259, 3.777, 1.78], [1.259, 6.294, 1.78], [1.259, 1.259, 1.78], [3.777, 5.036, 2.67], [3.777, 7.553, 2.67], [3.777, 2.518, 2.67], [6.294, 5.036, 2.67], [6.294, 7.553, 2.67], [6.294, 2.518, 2.67], [1.259, 5.036, 2.67], [1.259, 7.553, 2.67], [1.259, 2.518, 2.67], [5.036, 2.518, 3.561], [5.036, 5.036, 3.561], [5.036, 0.0, 3.561], [7.553, 2.518, 3.561], [7.553, 5.036, 3.561], [7.553, 0.0, 3.561], [2.518, 2.518, 3.561], [2.518, 5.036, 3.561], [2.518, 0.0, 3.561], [7.556, 1.273, 4.438], [2.509, 6.279, 4.438], [5.038, 6.28, 4.441], [2.511, 1.273, 4.437], [0.001, 6.279, 4.443], [5.034, 1.273, 4.44], [2.526, 3.778, 4.473], [5.028, 3.776, 4.472], [7.555, 3.776, 4.472], [3.771, 6.29, 5.312], [1.259, 1.276, 5.318], [6.294, 6.279, 5.328], [3.769, 1.268, 5.316], [6.297, 1.279, 5.315], [1.258, 6.277, 5.324], [3.778, 3.788, 5.387], [1.265, 3.776, 5.37], [6.29, 3.767, 5.37], [1.248, 7.554, 6.142], [6.287, 7.56, 6.146], [3.763, 0.004, 6.16], [3.78, 5.064, 6.272], [6.298, 2.508, 6.269], [3.775, 2.507, 6.264], [1.278, 2.517, 6.267], [6.297, 5.027, 6.271], [1.26, 5.033, 6.272], [-0.002, 7.548, 6.979], [2.484, 7.554, 6.994], [5.023, 0.015, 6.994], [0.024, 2.486, 7.159], [2.524, 5.074, 7.172], [0.003, 5.054, 7.185], [5.031, 2.486, 7.171], [5.04, 5.065, 7.181], [2.531, 2.504, 7.188], [0.003, 1.168, 7.942], [2.486, 6.395, 7.965], [7.539, 6.387, 7.984], [5.011, 6.406, 7.984], [5.015, 1.182, 8.004], [2.491, 1.155, 8.012], [5.058, 3.755, 8.079], [2.549, 3.82, 8.132], [0.05, 3.733, 8.135], [6.303, 0.842, 8.714], [3.723, 6.728, 8.721], [6.277, 6.853, 8.775], [1.222, 6.675, 8.831], [3.753, 0.798, 8.836], [1.21, 0.806, 8.841], [6.344, 3.767, 8.899], [3.808, 3.688, 8.991], [1.332, 3.81, 9.021], [2.536, 2.251, 10.363], [5.314, 3.824, 10.533], [1.048, 5.258, 10.585], [7.156, 0.398, 10.599], [4.299, 6.722, 10.671], [0.196, 2.86, 11.584], [4.92, 1.477, 11.666], [1.968, 7.48, 11.699], [3.159, 4.553, 11.785], [6.406, 5.853, 11.835], [2.551, 2.185, 13.116], [5.587, 3.659, 13.212], [7.11, 0.666, 13.217], [1.042, 5.181, 13.24], [4.081, 6.722, 13.268], [6.351, 5.932, 14.574], [3.319, 4.428, 14.536], [0.3, 2.918, 14.513], [4.833, 1.43, 14.527], [1.818, 7.47, 14.527], [5.596, 3.677, 15.865], [2.57, 2.167, 15.833], [7.092, 0.661, 15.861], [4.077, 6.699, 15.855], [1.065, 5.191, 15.858], [6.341, 5.945, 17.262], [3.332, 4.43, 17.267], [0.31, 2.926, 17.276], [4.826, 1.414, 17.277], [1.813, 7.454, 17.265], [7.097, 0.658, 18.611], [4.084, 6.711, 18.542], [1.062, 5.196, 18.561], [5.572, 3.658, 18.608], [2.572, 2.172, 18.614]]}, "structure_relaxed_in_r2scan": {"lattice_angstrom": [[7.553, 0.0, 0.0], [0.0, 7.553, 0.0], [-0.167, -3.01, 32.287]], "species": ["Ge", "Ge", "Ge", "Ge", "Ge", "Ge", "Ge", "Ge", "Ge", "Ge", "W", "W", "W", "W", "W", "C", "C", "C", "C", "C", "C", "C", "C", "C", "C", "C", "C", "C", "C", "C", "C", "C", "C", "C", "C", "C", "C", "C", "C", "C", "C", "C", "C", "C", "C", "C", "C", "C", "C", "C", "C", "C", "C", "C", "C", "C", "C", "C", "C", "C", "C", "C", "C", "C", "C", "C", "C", "C", "C", "C", "C", "C", "C", "C", "C", "C", "C", "C", "C", "C", "C", "C", "C", "C", "C", "C", "C", "C", "C", "C", "C", "C", "C", "C", "C", "C", "C", "C", "C", "C", "C", "C", "C", "C", "C", "C", "C", "C", "C", "C", "C", "C", "C", "C", "C", "C", "C", "C", "C", "C", "C", "C", "C", "C", "C", "C", "C", "C", "C", "C", "C", "C", "C", "C", "C", "C", "C", "C", "C", "C", "C", "C", "C", "C", "C", "C", "C", "C", "C", "C", "C", "C", "C", "C", "C", "C", "C", "C", "C", "C", "C", "C", "C", "C", "C", "C", "C", "C", "C", "C", "C", "C", "C", "C", "C", "C", "C", "C", "C", "C", "C", "C", "C", "C", "C", "C", "C", "C", "C", "C", "C", "C", "C", "C", "C", "W", "W", "W", "W", "W", "Ge", "Ge", "Ge", "Ge", "Ge", "Ge", "Ge", "Ge", "Ge", "Ge", "W", "W", "W", "W", "W", "Ge", "Ge", "Ge", "Ge", "Ge", "Ge", "Ge", "Ge", "Ge", "Ge", "W", "W", "W", "W", "W"], "cartesian_positions_angstrom": [[6.457, 1.374, -12.402], [3.41, 7.447, -12.344], [1.954, 2.939, -12.352], [0.406, 5.905, -12.343], [4.956, 4.435, -12.321], [4.396, 2.165, -11.035], [0.993, 0.691, -10.926], [5.514, 6.577, -10.77], [7.296, 3.603, -10.828], [2.686, 5.213, -10.756], [6.336, 1.199, -9.691], [2.174, 2.777, -9.672], [3.258, 0.37, -9.668], [0.376, 6.012, -9.697], [4.978, 4.232, -9.509], [3.727, 2.514, -8.13], [6.214, 2.496, -8.082], [1.212, 2.572, -8.004], [6.32, 7.25, -7.957], [6.326, 5.435, -7.974], [3.833, 5.454, -7.923], [3.827, 7.059, -7.898], [1.257, 7.041, -7.913], [1.256, 5.479, -7.858], [7.506, 2.563, -7.228], [4.989, 2.497, -7.222], [2.486, 2.527, -7.187], [2.544, 5.107, -7.131], [5.056, 7.453, -7.097], [2.538, 7.438, -7.12], [5.06, 5.134, -7.084], [0.004, 7.484, -7.108], [7.547, 5.123, -7.086], [2.519, 3.801, -6.286], [5.02, 1.226, -6.286], [2.518, 1.222, -6.297], [5.025, 3.794, -6.281], [7.544, 1.248, -6.29], [7.538, 3.809, -6.276], [2.537, 6.276, -6.13], [5.066, 6.301, -6.111], [7.546, 6.306, -6.124], [6.288, 3.78, -5.372], [6.287, 1.257, -5.378], [3.772, 1.242, -5.377], [3.774, 3.786, -5.374], [1.256, 3.789, -5.377], [1.256, 1.256, -5.386], [3.787, 6.29, -5.279], [1.265, 6.293, -5.288], [6.303, 6.298, -5.267], [3.774, 2.515, -4.477], [1.26, 2.52, -4.479], [6.292, 2.519, -4.473], [1.26, 0.006, -4.444], [3.776, 7.556, -4.437], [3.778, 5.028, -4.436], [1.258, 5.03, -4.44], [6.295, 0.011, -4.435], [6.294, 5.028, -4.435], [0.0, 0.0, -3.561], [0.0, 2.518, -3.561], [0.0, 5.036, -3.561], [2.518, 0.0, -3.561], [2.518, 2.518, -3.561], [2.518, 5.036, -3.561], [5.036, 0.0, -3.561], [5.036, 2.518, -3.561], [5.036, 5.036, -3.561], [0.0, 1.259, -2.67], [0.0, 3.777, -2.67], [0.0, 6.294, -2.67], [2.518, 1.259, -2.67], [2.518, 3.777, -2.67], [2.518, 6.294, -2.67], [5.036, 1.259, -2.67], [5.036, 3.777, -2.67], [5.036, 6.294, -2.67], [1.259, 6.294, -1.78], [1.259, 1.259, -1.78], [1.259, 3.777, -1.78], [3.777, 6.294, -1.78], [3.777, 1.259, -1.78], [3.777, 3.777, -1.78], [6.294, 6.294, -1.78], [6.294, 1.259, -1.78], [6.294, 3.777, -1.78], [1.259, 7.553, -0.89], [1.259, 2.518, -0.89], [1.259, 5.036, -0.89], [3.777, 7.553, -0.89], [3.777, 2.518, -0.89], [3.777, 5.036, -0.89], [6.294, 7.553, -0.89], [6.294, 2.518, -0.89], [6.294, 5.036, -0.89], [2.518, 5.036, 0.0], [2.518, 0.0, 0.0], [2.518, 2.518, 0.0], [5.036, 5.036, 0.0], [5.036, 0.0, 0.0], [5.036, 2.518, 0.0], [7.553, 5.036, 0.0], [7.553, 0.0, 0.0], [7.553, 2.518, 0.0], [2.518, 6.294, 0.89], [2.518, 1.259, 0.89], [2.518, 3.777, 0.89], [5.036, 6.294, 0.89], [5.036, 1.259, 0.89], [5.036, 3.777, 0.89], [7.553, 6.294, 0.89], [7.553, 1.259, 0.89], [7.553, 3.777, 0.89], [3.777, 3.777, 1.78], [3.777, 6.294, 1.78], [3.777, 1.259, 1.78], [6.294, 3.777, 1.78], [6.294, 6.294, 1.78], [6.294, 1.259, 1.78], [1.259, 3.777, 1.78], [1.259, 6.294, 1.78], [1.259, 1.259, 1.78], [3.777, 5.036, 2.67], [3.777, 7.553, 2.67], [3.777, 2.518, 2.67], [6.294, 5.036, 2.67], [6.294, 7.553, 2.67], [6.294, 2.518, 2.67], [1.259, 5.036, 2.67], [1.259, 7.553, 2.67], [1.259, 2.518, 2.67], [5.036, 2.518, 3.561], [5.036, 5.036, 3.561], [5.036, 0.0, 3.561], [7.553, 2.518, 3.561], [7.553, 5.036, 3.561], [7.553, 0.0, 3.561], [2.518, 2.518, 3.561], [2.518, 5.036, 3.561], [2.518, 0.0, 3.561], [7.553, 1.273, 4.438], [2.512, 6.28, 4.439], [5.037, 6.281, 4.444], [2.514, 1.272, 4.438], [-0.003, 6.28, 4.442], [5.037, 1.272, 4.44], [2.515, 3.779, 4.471], [5.036, 3.776, 4.473], [7.553, 3.775, 4.473], [3.773, 6.287, 5.318], [1.257, 1.274, 5.319], [6.295, 6.28, 5.334], [3.773, 1.27, 5.315], [6.297, 1.271, 5.323], [1.254, 6.277, 5.322], [3.776, 3.778, 5.376], [1.26, 3.775, 5.378], [6.294, 3.77, 5.38], [1.25, 7.552, 6.145], [6.285, 7.556, 6.163], [3.761, 0.006, 6.157], [3.78, 5.05, 6.267], [6.301, 2.503, 6.274], [3.779, 2.506, 6.267], [1.272, 2.512, 6.272], [6.297, 5.033, 6.284], [1.262, 5.037, 6.273], [0.001, 7.549, 6.998], [2.485, 7.547, 6.995], [5.014, 0.014, 7.005], [0.024, 2.487, 7.174], [2.528, 5.066, 7.168], [0.008, 5.058, 7.193], [5.035, 2.483, 7.175], [5.037, 5.068, 7.19], [2.533, 2.5, 7.185], [0.006, 1.172, 7.962], [2.477, 6.381, 7.961], [7.542, 6.388, 8.004], [5.006, 6.406, 7.999], [5.011, 1.178, 8.006], [2.491, 1.149, 7.999], [5.069, 3.752, 8.078], [2.554, 3.807, 8.123], [0.063, 3.742, 8.129], [6.294, 0.847, 8.719], [3.71, 6.72, 8.72], [6.285, 6.852, 8.823], [1.235, 6.648, 8.833], [3.739, 0.792, 8.835], [1.225, 0.83, 8.863], [6.375, 3.779, 8.913], [3.81, 3.72, 8.985], [1.347, 3.79, 9.018], [2.426, 2.183, 10.36], [5.217, 3.77, 10.427], [1.043, 5.257, 10.581], [7.087, 0.479, 10.62], [4.302, 6.767, 10.642], [0.219, 2.9, 11.697], [4.822, 1.476, 11.703], [1.895, 7.472, 11.691], [3.122, 4.566, 11.82], [6.39, 5.85, 11.784], [2.493, 2.174, 13.178], [5.496, 3.69, 13.206], [7.031, 0.668, 13.25], [0.988, 5.205, 13.268], [4.024, 6.717, 13.269], [6.29, 5.928, 14.572], [3.273, 4.425, 14.553], [0.221, 2.929, 14.513], [4.773, 1.437, 14.534], [1.764, 7.483, 14.538], [5.526, 3.68, 15.87], [2.502, 2.18, 15.855], [7.035, 0.66, 15.87], [4.021, 6.708, 15.864], [0.999, 5.197, 15.877], [6.285, 5.942, 17.29], [3.254, 4.442, 17.304], [0.241, 2.925, 17.309], [4.768, 1.414, 17.298], [1.756, 7.465, 17.295], [7.055, 0.656, 18.647], [4.014, 6.714, 18.576], [0.995, 5.203, 18.61], [5.5, 3.65, 18.632], [2.52, 2.189, 18.648]]}}], "run_times": ["structure search with the learned potential PET-MAD, 2 runs (219 to 230 atoms): 1,142 to 2,643 s each on 16 vCPUs (AMD EPYC, Intel Xeon).", "r²SCAN relaxation in our DFT code, 2 runs (219 to 230 atoms): 401 to 634 s each on 16 vCPUs (AMD EPYC).", "r²SCAN single point in our DFT code (219 atoms): 498 s on 16 vCPUs (AMD EPYC).", "r²SCAN single point in our DFT code (230 atoms): 195 s on 16 vCPUs (Intel Xeon)."]}